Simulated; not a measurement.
{"formula": "NbRh6In5", "space_group": "Cmmm", "property": "electric field gradients and quadrupole couplings", "method": {"name": "r²SCAN", "program": "dft", "known_error": "In our tests on 74 crystals, 83 quadrupole couplings of various elements lay typically 10% from the measured ones, and within 25% four times in five, though small ones can be far off."}, "notes": ["Spin–orbit coupling is left out, which can move the gradients at and beside In. In our tests it moved some heavy elements' by next to nothing, and Bi's in Bi₂Se₃ by over half."], "caution": "Some of these results are doubtful; see the notes after them.", "structure": {"cell": {"a": 4.363, "b": 13.035, "c": 6.924}, "sites": [["Nb", "2a", 0, 0, 0], ["Rh", "4l", 0, 0.5, 0.2366], ["Rh", "8n", 0, 0.1632, 0.245], ["In", "2d", 0, 0, 0.5], ["In", "4i", 0, 0.3327, 0], ["In", "4j", 0, 0.335, 0.5]], "relaxed_in": "r²SCAN", "starting_structure": "a calculated one from the Alexandria database"}, "values": {"sites": null}, "ground_state": {"method": "r²SCAN", "program": "dft", "energy_above_hull_meV_per_atom": 12, "magnetic_order": "none"}, "notes_on_the_results": {"notes": ["The gradients are for atoms at rest. Vzz is the tensor's principal value of largest size, in 10²¹ V/m², and η its asymmetry. C_Q is the size of eQVzz/h, for ¹¹⁵In, which has spin 9/2 and Q = +772 mb (Stone, IAEA, INDC(NDS)-0833, 2021). A site's number counts its element's sites in the structure's order. None is given as a value, since a gradient at In didn't settle.", "At In1, Vzz = −7.48 along c and η = 0.77, so ¹¹⁵In has C_Q = 140 MHz and its highest NQR line at 22.1 MHz.", "The gradient at In2 didn't settle, since its Vzz of about +0.16 changes by 0.05 on a coarser mesh of k-points.", "At In3, Vzz = −3.97 along c and η = 0.55, so ¹¹⁵In has C_Q = 74.2 MHz and its highest NQR line at 12.1 MHz.", "By Löwdin's projections, In1's p orbital along the axis of Vzz holds 0.84 electrons, and the two across it 0.68 each on average; In3's p orbital along the axis of Vzz holds 0.74 electrons, and the two across it 0.70 each on average. These counts move charge from anions to cations, so they compare only between sites with like neighbours, and to about 0.03 electron. In our tests an imbalance of under 0.2 electron followed the gradient poorly.", "Vzz at other sites: Nb −1.09 (with η = 0.95, so of unsure sign), Rh1 −1.89, Rh2 +4.39.", "At another element's site that isn't called unsure, a coarser mesh of k-points may change the gradient by up to a quarter, or by 0.04 × 10²¹ V/m² where it is small."]}, "run_times": {"this_property": ["r²SCAN single point with electric field gradients, 2 runs (12 atoms): 11 s (480 k-points) and 17 s (900 k-points) on 16 vCPUs (AMD EPYC).", "r²SCAN single point (12 atoms, 480 k-points): 18 s on 16 vCPUs (AMD EPYC).", "Together these used 12 vCPU-minutes."]}}